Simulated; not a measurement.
{"formula": "Pr2Sn2O7", "space_group": "Fd-3m", "property": "lattice thermal conductivity", "of": {"temperature_K": 600}, "method": {"name": "the phonons' Boltzmann equation with three-phonon, four-phonon and isotope scattering, and wave-like tunnelling between branches, on forces from r²SCAN", "program": "Our DFT code, phono3py 4.13 and FourPhonon 1.3, with our own scripts for the force constants", "known_error": "In our test of r²SCAN near 300 K on 7 crystals with such strongly damped phonons, it was typically a factor of 1.4 from the measured value, and mostly too low."}, "notes": ["The crystal is taken as perfectly ordered, and any mixing of its elements on one kind of site, as in a solid solution, would usually lower the conductivity, and greatly if their masses differ widely.", "The conductivity is a mean over directions, for the perfect lattice as it is at 0 K, whether or not that survives to this temperature.", "The force constants were fitted to the forces in 32 randomly displaced supercells, with Born charges found by perturbation theory in our DFT code with r²SCAN.", "The strongest bonds set the cubic forces' share, which says little of a loosely held atom.", "The carriers' medians are weighted by the heat that each mode carries, and that of the free path needn't be the product of the other two. These medians follow whichever modes still carry the heat, so more scattering can raise them.", "Branches are counted from the lowest at each wavevector.", "The phonons' mesh has 343 wavevectors, and a listed mode's share of the heat is that of all its equivalent wavevectors together. The modes nearest Γ also stand for the longer waves that the mesh misses, so their shares, and those of the lowest frequencies, depend on the mesh.", "Tunnelling between branches is in the conductivity, and is left out of the shares of the heat and of the medians.", "The 4f levels of Pr, which scatter phonons and hold heat in a real crystal, are left out.", "Wavevectors q are in the reciprocal axes of the conventional cell.", "Our tests of these vibrations against measurement had no crystal with a partly filled 4f shell in the core.", "The values leave out spin–orbit coupling.", "The remaining notes are on the crystal's structure and ground state.", "Pr is calculated as trivalent, with its 4f electrons held in the core, so their moment and levels are left out. Its PAW file is pslibrary's, regenerated with an added f projector that was set by agreement with VASP.", "Pr's filled 4f level can really lie above the anions' bands, and narrow the gap greatly.", "The gap in r²SCAN is usually too narrow, unless a real 4f level lies inside it.", "The ground state's values with spin–orbit coupling are our DFT code's without it, plus the changes that VASP finds in r²SCAN, since our DFT code can't add it with our PAW files that hold 4f electrons in the core."], "caution": "Some of these results are doubtful; see the notes after them.", "values": {"conductivity_W_per_m_K": 3.1, "isotopically_pure_conductivity_W_per_m_K": 3.1, "conductivity_in_100_nm_grains_W_per_m_K": 2.2, "frequency_below_which_heat_is_carried_in_100_nm_grains_cm-1": {"50%": 64, "90%": 236}, "percent_of_heat_by_the_lowest_three_branches_in_100_nm_grains": 56, "lattice_thermal_diffusivity_mm2_per_s": 1.1, "isochoric_heat_capacity_MJ_per_m3_K": 2.81, "heat_carriers": {"median_free_path_nm": 46, "median_speed_km_per_s": 3.4, "median_lifetime_ps": 9.9, "percent_of_heat_capacity_that_carries_half_the_heat": 0.23}, "frequency_below_which_heat_is_carried_cm-1": {"50%": 52, "90%": 186}, "percent_of_heat_by_frequency_cm-1": {"0 to 50": 34, "50 to 100": 46, "100 to 150": 6, "150 to 200": 5, "200 to 250": 3, "250 to 300": 2, "over 300": 4}, "percent_of_heat_by_branch": {"1": 24, "2": 23, "3": 23, "4": 1, "5": 1, "6": 9, "7 to 66": 20}, "modes_that_carry_the_most_heat": [{"branch": 3, "at": "q = (1/7, 1/7, 1/7)", "equivalent_wavevectors": 8, "frequency_cm-1": 51, "speed_km_per_s": 6.5, "lifetime_ps": 12, "percent_of_heat": 11.5}, {"branch": 3, "at": "q = (2/7, 0, 0)", "equivalent_wavevectors": 6, "frequency_cm-1": 57, "speed_km_per_s": 6.2, "lifetime_ps": 18, "percent_of_heat": 10.9}, {"branch": 2, "at": "q = (1/7, 1/7, 1/7)", "equivalent_wavevectors": 8, "frequency_cm-1": 28, "speed_km_per_s": 3.4, "lifetime_ps": 42, "percent_of_heat": 10.8}, {"branch": 1, "at": "q = (1/7, 1/7, 1/7)", "equivalent_wavevectors": 8, "frequency_cm-1": 28, "speed_km_per_s": 3.4, "lifetime_ps": 42, "percent_of_heat": 10.8}, {"branch": 1, "at": "q = (2/7, 2/7, 0)", "equivalent_wavevectors": 12, "frequency_cm-1": 43, "speed_km_per_s": 3.0, "lifetime_ps": 19, "percent_of_heat": 4.4}, {"branch": 6, "at": "q = (3/7, 1/7, 1/7)", "equivalent_wavevectors": 24, "frequency_cm-1": 93, "speed_km_per_s": 5.5, "lifetime_ps": 3.0, "percent_of_heat": 4.3}, {"branch": 2, "at": "q = (3/7, 1/7, 1/7)", "equivalent_wavevectors": 24, "frequency_cm-1": 52, "speed_km_per_s": 3.1, "lifetime_ps": 7.5, "percent_of_heat": 3.5}, {"branch": 6, "at": "q = (2/7, 2/7, 0)", "equivalent_wavevectors": 12, "frequency_cm-1": 81, "speed_km_per_s": 5.8, "lifetime_ps": 3.2, "percent_of_heat": 2.8}], "heat_capacity_weighted_anharmonic_linewidth_percent_of_frequency": 5.5, "cubic_forces_at_classical_thermal_displacements_percent_of_harmonic": 20, "four_phonon_percent_of_heat_carrying_phonons_scattering": 14, "tunnelling_percent_of_conductivity": 18}, "structure": {"origin_choice": 2, "cell": {"a": 10.671}, "sites": [["Pr", "16c", 0, 0, 0], ["Sn", "16d", 0.5, 0.5, 0.5], ["O", "8a", 0.125, 0.125, 0.125], ["O", "48f", 0.4187, 0.125, 0.125]], "relaxed_in": "r²SCAN", "starting_structure": "a calculated one from the Materials Project"}, "ground_state": {"method": "r²SCAN", "program": "our DFT code", "energy_above_hull_meV_per_atom": 0, "magnetic_order_without_4f_moments": "none"}, "notes_on_the_results": {"notes": ["The conductivity would be 14% higher without four-phonon scattering, and unchanged in the relaxation-time approximation.", "Our own correction for the longest sound waves, which phono3py's mesh samples poorly, gives 18% of the conductivity.", "The grains' walls are taken to scatter every phonon. The conductivity in grains includes 0.57 W/(m K) of tunnelling, which was calculated again with the walls' scattering added to the modes' widths.", "Tunnelling isn't calculated again for the mean values without four-phonon scattering and with one isotope of each element, but is held at 0.57 W/(m K).", "By the fitted force constants, the lowest optical mode at Γ is 63 cm⁻¹, with 98% of its kinetic energy on Pr; and the lowest mode of the waves that double the cell, at L, is 67 cm⁻¹, moving the atoms mostly across the wavevector, with 100% of its kinetic energy on Pr. A mode can be low because its atoms are heavy, so these shares needn't show which atom is held most loosely.", "At 600 K its phonons are strongly damped. Heat then also shifts their frequencies, which is left out, and can change the value by a third or more.", "A separate calculation of its harmonic spectrum, by frozen waves, found no imaginary mode at its own wavevectors."]}, "run_times": {"this_property": ["Drawing of randomly displaced supercells: 2 s on 4 vCPUs (AMD EPYC).", "Our DFT code, r²SCAN single point, 24 runs: from 11 s (110 atoms, 2 k-points) to 36 s (110 atoms, 2×2×2 k-mesh) on 16 vCPUs (AMD EPYC), summing to 6.4 min.", "Our DFT code, r²SCAN single point, 12 runs: from 24 s (88 atoms, 2 k-points) to 32 s (66 atoms, 4 k-points) on 4 vCPUs (AMD EPYC), summing to 5.5 min.", "Our DFT code, r²SCAN DFPT permittivity and Born charges with their ground state (22 atoms, 3×3×3 k-mesh, 4×4×4 k-mesh for the field's response in a reduced basis): 1.9 min on 16 vCPUs (AMD EPYC).", "phono3py and FourPhonon, phonon Boltzmann transport with three-phonon scattering and randomly sampled four-phonon processes, after a fit of force constants to given forces (22 atoms, 343 three-phonon q-points): 3.5 min on 16 vCPUs (AMD EPYC).", "Together these used 3.5 vCPU-hours."]}}